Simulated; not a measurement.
{"material": "amorphous Al₆₀Si₄₀ oxynitride with 10% N", "family": "silicate glasses and oxynitrides", "design": {"base": "Si", "second": "Al", "second_percent": 60, "third": null, "third_percent": 0, "fourth": null, "fourth_percent": 0, "nitrogen": 10}, "nominal_atomic_percent": {"Al": 22.91, "N": 6.18, "O": 55.64, "Si": 15.27}, "method": "One cell of this glass, which learned potentials quenched from the melt and DFT then relaxed. One cell's values scatter about the glass's. Springs kept the hot anions from pairing. So fast a quench leaves more disorder than a real glass has, and the composition may really crystallise or unmix. VASP then calculated the cells in r²SCAN+rVV10 at one k-point, without spin. A cell counts as relaxed if no force is over 0.15 eV/Å. A learned potential proposes how the ions follow a strain or a field, and directions in which it slides are pinned. That can leave one cell's modulus a fifth too high. The moduli are Voigt's averages, an upper bound. Neighbours are counted within 1.32 times the cation's usual distance to its three nearest anions, and their means are over the cations. The mean bond length averages each kind of bond's median. The formation energy is from the elements' crystals and molecules, whose runs had their own cutoff and k-meshes, with no correction. The electrons' responses are plain r²SCAN's. The spectrum is of independent electrons on a finer mesh, with the empty bands raised by HSE06's shift. Tauc's line is fitted where α is 30,000 to 200,000 per cm, and no gap is given where it ends well below the cells' lowest transitions. The index is at 633 nm, from ε∞ in a finite field, with that spectrum's dispersion.", "check_against_measurements": {"summary": "Against measurements on dense films and bulk glasses of oxides and oxynitrides, this method's mean error, and its root-mean-square error in a change, were: density 1% low and 5% (45 cases); Young's modulus 18% low and 21% (29 cases); index 1% high and 3% (34 cases); dielectric constant κ 3% low and 37% (76 cases); Tauc gap 13% low and 23% (31 cases, and 1 with no value). Over amorphous materials of all sorts, they were 1% high and 2% for 50 bond lengths, and 1% high and 13% for 53 coordination numbers. No formation energy or thermal conductivity was compared.", "properties": {"density": {"bar": "met", "least_change_taken_as_resolved": "12%"}, "Young's modulus": {"bar": "missed, with an error in a change of 21% (23% among films), against a bar of 11% and 64% for predicting no change", "least_change_taken_as_resolved": "26%"}, "refractive index": {"bar": "missed, with an error in a change of 4.1% among films, against a bar of 3.5% and 19% for predicting no change", "least_change_taken_as_resolved": "7%"}, "dielectric constant κ": {"bar": "missed, with an error in a change of 37% (45% among films), against a bar of 15% and 90% for predicting no change", "least_change_taken_as_resolved": "45%"}, "Tauc gap": {"bar": "missed, with an error in a change of 23%, against a bar of 9% and 39% for predicting no change", "least_change_taken_as_resolved": "26%"}, "mean bond length": {"bar": "missed, with an error in a change of 2.7% among films, against a bar of 2% and 22% for predicting no change", "least_change_taken_as_resolved": "4%"}, "mean coordination number": {"bar": "missed, with an error in a change of 13% (15% among films), against a bar of 10% and 69% for predicting no change", "least_change_taken_as_resolved": "17%"}}}, "atoms_in_the_cell": {"Al": 22, "N": 6, "O": 54, "Si": 15}, "density_g_per_cm3": 2.895, "youngs_modulus_gpa": 135.239, "mean_coordination": 4.378, "mean_bond_length_angstrom": 1.757, "formation_energy_ev_per_atom": -2.861, "static_dielectric_constant": 7.142, "refractive_index": 1.655, "tauc_gap_ev": 6.022, "bulk_modulus_gpa": 89.892, "shear_modulus_gpa": 54.128, "electronic_dielectric_constant": 2.698, "hse06_gap_between_levels_at_gamma_ev": 5.097, "failures": [], "structure_from_the_learned_potential": {"cubic_cell_side_angstrom": 10.404, "positions_angstrom": {"Al": [[0.793, 6.582, 7.62], [10.353, 3.029, 1.824], [6.017, 3.107, 7.562], [1.487, 3.025, 5.733], [5.693, 8.375, 5.199], [10.18, 8.331, 4.644], [6.199, 0.556, 6.624], [3.837, 9.229, 2.821], [1.178, 7.938, 2.317], [0.285, 7.93, 10.004], [4.306, 0.776, 9.167], [5.178, 1.327, 4.33], [7.201, 5.257, 5.199], [2.865, 2.932, 8.083], [5.434, 5.516, 9.053], [2.174, 10.299, 4.749], [5.327, 3.652, 2.8], [7.811, 1.736, 2.389], [10.354, 1.676, 7.538], [5.061, 6.192, 3.989], [10.061, 1.574, 4.584], [7.369, 0.259, 8.946]], "N": [[9.906, 2.712, 6.065], [2.57, 0.418, 2.18], [6.543, 10.053, 5.029], [8.037, 5.596, 0.456], [1.55, 1.612, 4.485], [8.382, 2.695, 0.815]], "O": [[9.671, 2.473, 8.887], [10.088, 5.184, 7.343], [0.942, 6.256, 9.43], [2.438, 6.248, 7.228], [4.675, 10.374, 7.602], [4.886, 7.967, 6.723], [6.161, 4.646, 3.988], [10.327, 7.031, 1.258], [4.854, 4.897, 7.501], [2.262, 3.88, 9.359], [5.994, 3.785, 1.213], [9.722, 4.801, 2.608], [2.709, 0.565, 9.865], [4.476, 2.407, 8.524], [4.701, 7.958, 3.799], [1.009, 9.159, 0.766], [2.199, 5.444, 1.123], [6.864, 9.376, 7.856], [0.429, 6.831, 3.766], [8.689, 0.233, 10.006], [0.061, 4.366, 0.426], [1.089, 8.394, 8.489], [10.002, 10.391, 7.536], [1.653, 1.945, 7.345], [3.861, 5.696, 5.083], [1.089, 4.415, 4.665], [6.56, 4.031, 9.189], [2.946, 7.672, 1.935], [4.417, 6.095, 10.351], [1.896, 9.732, 6.332], [7.895, 0.031, 2.629], [9.387, 2.249, 3.134], [9.076, 7.697, 9.396], [7.517, 4.176, 6.625], [7.003, 8.27, 0.422], [3.958, 2.55, 3.422], [7.061, 1.581, 7.832], [5.048, 9.529, 1.674], [4.749, 8.633, 9.481], [2.896, 3.786, 6.518], [9.016, 5.168, 5.012], [6.644, 6.722, 8.766], [6.33, 2.119, 3.208], [1.637, 3.047, 2.2], [1.212, 9.071, 3.756], [0.037, 7.915, 6.36], [6.5, 6.806, 5.074], [8.549, 8.256, 4.022], [9.396, 10.382, 4.838], [5.495, 2.073, 5.95], [0.36, 1.397, 0.676], [5.912, 0.339, 10.036], [3.916, 10.36, 4.326], [4.427, 5.456, 2.487]], "Si": [[1.484, 4.937, 10.185], [5.281, 8.85, 7.951], [8.002, 9.783, 4.093], [9.562, 5.591, 1.161], [5.705, 9.208, 0.313], [1.729, 0.29, 0.737], [0.66, 9.247, 7.197], [7.264, 3.974, 0.287], [10.383, 5.314, 4.045], [9.354, 1.661, 10.211], [2.46, 1.931, 3.0], [7.701, 7.09, 9.911], [3.601, 6.202, 1.326], [3.519, 5.315, 6.546], [9.193, 4.199, 6.472]]}}, "structure_relaxed_by_dft": {"cubic_cell_side_angstrom": 10.403, "positions_angstrom": {"Al": [[0.781, 6.586, 7.629], [10.356, 3.038, 1.827], [6.027, 3.1, 7.554], [1.487, 3.024, 5.734], [5.678, 8.373, 5.2], [10.175, 8.346, 4.644], [6.208, 0.549, 6.624], [3.835, 9.232, 2.816], [1.177, 7.944, 2.319], [0.283, 7.932, 10.014], [4.307, 0.773, 9.163], [5.183, 1.321, 4.331], [7.199, 5.266, 5.202], [2.87, 2.931, 8.078], [5.431, 5.511, 9.05], [2.178, 10.29, 4.761], [5.327, 3.651, 2.802], [7.817, 1.738, 2.39], [10.342, 1.678, 7.538], [5.066, 6.194, 3.979], [10.067, 1.566, 4.576], [7.388, 0.249, 8.94]], "N": [[9.89, 2.706, 6.059], [2.581, 0.424, 2.177], [6.543, 10.05, 5.021], [8.034, 5.591, 0.454], [1.556, 1.611, 4.487], [8.385, 2.693, 0.819]], "O": [[9.671, 2.477, 8.892], [10.079, 5.185, 7.355], [0.951, 6.26, 9.437], [2.421, 6.243, 7.213], [4.683, 10.375, 7.599], [4.863, 7.97, 6.721], [6.167, 4.647, 3.986], [10.332, 7.031, 1.26], [4.845, 4.899, 7.5], [2.266, 3.878, 9.353], [5.985, 3.775, 1.208], [9.723, 4.801, 2.61], [2.707, 0.567, 9.856], [4.481, 2.402, 8.515], [4.696, 7.96, 3.793], [1.006, 9.165, 0.771], [2.202, 5.429, 1.134], [6.864, 9.369, 7.852], [0.425, 6.838, 3.767], [8.7, 0.226, 10.011], [0.063, 4.363, 0.431], [1.082, 8.395, 8.497], [9.984, 10.394, 7.541], [1.638, 1.959, 7.344], [3.865, 5.698, 5.073], [1.076, 4.412, 4.676], [6.561, 4.026, 9.181], [2.944, 7.676, 1.922], [4.408, 6.095, 10.339], [1.886, 9.742, 6.346], [7.905, 0.031, 2.618], [9.392, 2.25, 3.133], [9.078, 7.692, 9.394], [7.509, 4.175, 6.624], [7.002, 8.265, 0.426], [3.963, 2.55, 3.424], [7.077, 1.573, 7.828], [5.057, 9.537, 1.682], [4.744, 8.641, 9.489], [2.901, 3.782, 6.508], [9.011, 5.171, 5.017], [6.637, 6.72, 8.763], [6.337, 2.117, 3.214], [1.639, 3.047, 2.202], [1.219, 9.073, 3.761], [0.032, 7.914, 6.361], [6.496, 6.814, 5.078], [8.546, 8.246, 4.007], [9.408, 10.363, 4.826], [5.505, 2.069, 5.952], [0.367, 1.401, 0.681], [5.921, 0.342, 10.026], [3.913, 10.364, 4.326], [4.434, 5.458, 2.48]], "Si": [[1.488, 4.935, 10.187], [5.279, 8.842, 7.955], [7.997, 9.774, 4.084], [9.559, 5.594, 1.161], [5.71, 9.213, 0.319], [1.732, 0.294, 0.738], [0.649, 9.247, 7.206], [7.262, 3.97, 0.287], [10.376, 5.32, 4.047], [9.355, 1.661, 10.217], [2.462, 1.934, 3.003], [7.7, 7.083, 9.909], [3.598, 6.205, 1.322], [3.515, 5.317, 6.537], [9.19, 4.196, 6.475]]}}, "run_times": ["melt and quench on the learned potential PET-MAD-S 1.6 (with VASP's single points, to correct its pressure), 6 runs (97 to 102 atoms): 3,773 to 4,418 s each on 4 vCPUs (AMD EPYC, Intel Xeon).", "r²SCAN+rVV10 relaxation in VASP, 6 runs (97 to 102 atoms): 157 to 330 s each on 16 vCPUs (AMD EPYC, Intel Xeon).", "r²SCAN response to a field in VASP, 4 runs (97 to 102 atoms): 353 to 695 s each on 16 vCPUs (AMD EPYC, Intel Xeon).", "r²SCAN+rVV10 force constants in VASP, 4 runs (97 to 102 atoms): 427 to 609 s each on 16 vCPUs (AMD EPYC, Intel Xeon).", "r²SCAN+rVV10 elastic constants in VASP, 6 runs (97 to 102 atoms): 494 to 707 s each on 16 vCPUs (AMD EPYC, Intel Xeon).", "HSE06 levels in VASP, 4 runs (97 to 102 atoms): 66 to 121 s each on 16 vCPUs (AMD EPYC, Intel Xeon).", "r²SCAN optical spectrum in VASP, 4 runs (97 to 102 atoms): 246 to 450 s each on 16 vCPUs (AMD EPYC, Intel Xeon)."]}